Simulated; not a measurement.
{"formula": "LaYTe2", "space_group": "R3m", "property": "relaxed structure and formation energy", "method": {"name": "r²SCAN+rVV10", "program": "dft"}, "notes": ["A learned potential took the relaxation's first steps, and DFT finished it. No distortion of lower symmetry was looked for, except any that an order of spins or orbitals brings, so the crystal may be unstable against one.", "The values with spin–orbit coupling rest on a further run, with no atom moved. All the others leave it out.", "The hull is built from a list of measured and predicted phases of these elements, in the same method. Most of those were relaxed by a learned potential and then loosely by DFT, which in a few left the potential's cell as it was.", "In our tests the cohesive energies of 22 transition metals missed by 0.4 eV per atom on average, and a compound carries its elements' errors in proportion.", "The states at the Fermi level are averaged over about 0.1 eV.", "A label such as Te1 counts that element's sites, in the structure's order.", "The formation energy is relative to double hcp La, hcp Y (ferromagnetic in r²SCAN+rVV10, unlike the real metal; the moments lower that metal by about 40 meV per Y atom) and trigonal Te."], "caution": "Some of these results are doubtful; see the notes after them.", "structure": {"cell": {"a": 4.299, "c": 23.63}, "sites": [["La", "3a", 0, 0, 0], ["Y", "3a", 0, 0, 0.1756], ["Te", "3a", 0, 0, 0.4248], ["Te", "3a", 0, 0, 0.5839]], "relaxed_in": "r²SCAN+rVV10", "before_relaxation": {"source": "a calculated one from the Alexandria database", "space_group": "R3m", "cell": {"a": 4.312, "c": 23.747}, "sites": [["La", "3a", 0, 0, 0], ["Y", "3a", 0, 0, 0.175], ["Te", "3a", 0, 0, 0.4246], ["Te", "3a", 0, 0, 0.5838]]}}, "values": {"formation_energy_eV_per_atom": -1.656, "energy_above_hull_meV_per_atom": 54, "cohesive_energy_eV_per_atom": 5.05, "band_gap_eV": 0.0, "states_at_fermi_level_per_eV_per_atom": 0.37, "unenhanced_sommerfeld_coefficient_mJ_per_K2_per_mol_of_atoms": 0.87, "density_g_per_cm3": 6.36, "volume_Å3_per_atom": 31.51, "magnetic_order": "none", "formation_energy_with_spin_orbit_eV_per_atom": -1.649, "band_gap_with_spin_orbit_eV": 0.0, "states_at_fermi_level_with_spin_orbit_per_eV_per_atom": 0.37, "dimensions_of_bonding": 3, "is_polar": true, "nearest_neighbours_Å": {"Y–Te": 3.05, "La–Te": 3.16}, "neighbours": {"La": "6 Te (3 at 3.16 and 3 at 3.29 Å) [LaTe₆ octahedron, angles 82 to 96°]", "Y": "6 Te (3 at 3.05 and 3 at 3.18 Å) [YTe₆ trigonal prism]", "Te1": "3 Y at 3.18 Å and 3 La at 3.29 Å", "Te2": "3 Y at 3.05 Å and 3 La at 3.16 Å"}, "lowest_mixture_of_other_formulas": [{"formula": "LaTe", "space_group": "Fm-3m", "share_of_atoms": 0.5, "formation_energy_eV_per_atom": -1.842, "structure_is_from": "the Materials Project"}, {"formula": "YTe", "space_group": "P6_3/mmc", "share_of_atoms": 0.5, "formation_energy_eV_per_atom": -1.578, "structure_is_by_analogy": true}], "energy_above_that_mixture_meV_per_atom": 54}, "notes_on_the_results": {"notes": ["Through its 6 Te, La shares a face with 1 Y, edges with 6 La and 3 Y, and corners with 9 Y. Through its 6 Te, Y shares a face with 1 La, edges with 3 La and 6 Y, and corners with 9 La.", "Another structure of this formula, one from Alexandria in space group R-3m, lies 43 meV per atom below the crystal. That structure has a formation energy of −1.699 eV per atom and 31.2 Å³ per atom, and is listed with 4 atoms in its primitive cell. On its own mesh of k-points, that structure's gap is zero in r²SCAN+rVV10.", "The YTe in the mixture lies 35 meV per atom below a measured form, which is in space group Fm-3m (COD 9008769).", "No lower state came from starting with parallel or opposed spins."], "on_the_method": {"known_error": "On compounds with a large volume per atom in our tests, it missed measured formation enthalpies by 0.06 eV per atom and volumes by 1.7% on average. Its competing phases and elements may have used any of our builds. Put on one zero, their energies agreed within 0.13 meV per atom in nine of ten, but about one magnetic run in fifty ended in another state."}}, "run_times": {"relaxation_and_ground_state": ["The learned potential PET-MAD, first guess at the structure, which DFT may not use (4 atoms): 11 s on 4 vCPUs (Intel Xeon).", "r²SCAN+rVV10 single point, 6 runs: from 10 s (4 atoms, 256 k-points, light settings) to 38 s (8 atoms, 128 k-points, spin-polarised, light settings) on 4 vCPUs (Intel Xeon), summing to 2.4 min.", "r²SCAN+rVV10 single point, 2 runs (8 atoms, 128 k-points, spin-polarised, light settings): 7 to 9 s each on 16 vCPUs (AMD EPYC).", "r²SCAN+rVV10 relaxation (4 atoms, 338 k-points, 6 steps): 37 s on 4 vCPUs (Intel Xeon).", "r²SCAN+rVV10 relaxation (4 atoms, 2,048 k-points, 4 steps): 25 s on 16 vCPUs (Intel Xeon).", "r²SCAN+rVV10 single point with band energies (4 atoms, 392 k-points, bands at 180 k-points): 42 s on 4 vCPUs (Intel Xeon).", "r²SCAN+rVV10 single point with density of states (4 atoms, 1,323 k-points): 16 s on 16 vCPUs (Intel Xeon).", "r²SCAN+rVV10+SOC single point with density of states (4 atoms, 1,323 k-points): 18 s on 16 vCPUs (AMD EPYC).", "Together these used 36 vCPU-minutes."]}}